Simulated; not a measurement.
{"formula": "Cs2Ce2CrSe6", "space_group": "C2/m", "property": "magnetic ground state among collinear orders", "method": {"name": "r²SCAN+rVV10", "program": "dft", "known_error": "On compounds of Ce, Yb and the actinides in our tests, it told rightly whether a magnet has a net moment or is an antiferromagnet in 29 of 41, and gave moments to 30 of 43 that have no magnetic order. Its competing phases and elements may have used any of our builds. Put on one zero, their energies agreed within 0.13 meV per atom in nine of ten, but about one magnetic run in fifty ended in another state."}, "notes": ["The moments are spins alone, and a site's is that within a sphere whose radius is about 0.4 of its atom's shortest bond.", "A label such as Se1 counts that element's sites, in the structure's order.", "The polarisation is averaged over about 0.1 eV.", "r²SCAN leaves the 4f electron of trivalent Ce at the Fermi level, which can make an insulator a metal. A partly filled 4f shell has several states in r²SCAN, and a calculation can end in one that is up to 0.1 eV per atom above the lowest.", "Without a U, r²SCAN+rVV10 can turn an insulating sulfide or selenide with moments into a metal, as r²SCAN did GaV₄S₈ in our tests, though most such metals had no gap in HSE06 either.", "r²SCAN+rVV10 can give a metal moments that are too large, or that the real one lacks, and can choose the wrong order.", "The moment on Ce is the spin alone, without the orbital moment, which opposes the spin and is usually larger."], "caution": "Some of these results are doubtful; see the notes after them.", "values": {"magnetic_order": "ferromagnetic", "kind_of_order_is_decided_in_this_method": false, "net_moment_μB_per_formula_unit": 4.0, "magnetisation_T": 0.13, "site_moments_μB": {"Ce": 0.61, "Cr": 2.97, "Se1": -0.06, "Se2": -0.06}, "spin_polarisation_at_fermi_level_percent": 100, "whole_band_gap_of_the_insulating_spin_eV": 1.92, "list_of_orders": [{"order": "parallel spins", "energy_meV_per_magnetic_atom": 0}, {"order": "spins opposed in none of the Cr–Cr pairs at 7.05 Å, none of the Ce–Ce pairs at 4.07 Å, all at 8.75 Å and none of the Ce–Cr pairs at 4.05 Å", "energy_meV_per_magnetic_atom": 0.0}, {"order": "spins opposed in all of the Cr–Cr pairs at 7.05 Å, none of the Ce–Ce pairs at 4.07 Å, none at 8.75 Å and all of the Ce–Cr pairs at 4.05 Å", "energy_meV_per_magnetic_atom": 5.2}, {"order": "Ce opposed to Cr (spins opposed in none of the Cr–Cr pairs at 7.05 Å, none of the Ce–Ce pairs at 4.07 Å, none at 8.75 Å and all of the Ce–Cr pairs at 4.05 Å)", "energy_meV_per_magnetic_atom": 8.9}]}, "structure": {"cell": {"a": 7.13, "b": 12.173, "c": 8.812, "beta": 106.58}, "sites": [["Cs", "4g", 0, 0.1738, 0], ["Ce", "4h", 0, 0.3327, 0.5], ["Cr", "2c", 0, 0, 0.5], ["Se", "4i", 0.2386, 0, 0.3225], ["Se", "8j", 0.2171, 0.1509, 0.6803]], "relaxed_in": "r²SCAN+rVV10", "starting_structure": "a calculated one from the Alexandria database"}, "ground_state": {"method": "r²SCAN+rVV10", "program": "dft", "energy_above_hull_meV_per_atom": 82}, "notes_on_the_results": {"notes": ["By their coarse meshes of k-points, the list's energies can be several meV off.", "The magnetic order is undecided, since the lowest states are too close to rank with confidence. One of them has opposed spins and no net moment, and the values are for another.", "This is the lowest state found from 13 collinear starts. The list's distances and energies, per Ce or Cr atom, are from rougher runs with fewer k-points, on the structure relaxed from parallel spins. With the full k-points, and relaxed only where that promised a gain, the best other state lies within 0.1 meV per Ce or Cr atom of it. The list leaves out further states, from +5.3 up.", "The ground state's Fermi level lies less than 0.1 eV above a gap of about 0.8 eV, with 1 electron between them for every 11 atoms, and less than 0.1 eV below a gap of about 0.6 eV, with 1 hole between them for every 11 atoms. It is a half-metal, with its gap in the minority spin."]}}